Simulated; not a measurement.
{"formula": "MoB2", "space_group": "P6/mmm", "property": "phonon-limited electrical resistivity", "method": {"name": "An attempt at harmonic phonons and their coupling to the electrons by linear response in r²SCAN, without spin–orbit coupling", "program": "dft", "known_error": "In our tests, several metals that have been made had an imaginary phonon in PBEsol, and of the 48 that didn't, three had one in r²SCAN."}, "notes": ["The remaining notes are on the crystal's structure and ground state.", "A real form can lie above another if it is made at high pressure or temperature. DFT can also misrank two forms, as r²SCAN puts rutile above anatase, and hcp Co above bcc."], "structure": {"cell": {"a": 3.017, "c": 3.324}, "sites": [["Mo", "1a", 0, 0, 0], ["B", "2d", "1/3", "2/3", 0.5]], "relaxed_in": "r²SCAN", "starting_structure": "a calculated one from the Materials Project"}, "values": {"resistivity_300K_microohm_cm": null}, "ground_state": {"method": "r²SCAN", "program": "dft", "energy_above_hull_meV_per_atom": 178, "magnetic_order": "none"}, "notes_on_the_results": {"notes": ["No value is given. In r²SCAN it has an imaginary harmonic phonon, of 11.0i meV at q = (0, 0, 0.5) in the reciprocal axes of the cell that is given. The crystal may distort, or be held by its atoms' own motion, or the functional may be wrong. Over the two modes of that frequency, Mo has 100% of the atoms' mean square displacement. That displacement is 100% in the plane of a and b. Of the mean square motion between Mo and its nearest neighbours (B), 26% is along the bonds and the rest across them. The run stops at the first phonon past about 2.5i meV, so any that it hadn't reached may be more strongly imaginary.", "The remaining notes are on the crystal's structure and ground state.", "The crystal lies 178 meV per atom above another structure of this formula, one from the Materials Project in space group R-3m."]}, "run_times": {"this_property": ["r²SCAN single point (3 atoms, 448 k-points): 4 s on 4 vCPUs (AMD EPYC).", "r²SCAN relaxation, 2 runs (3 atoms): 8 s (1,584 k-points, 5 steps) and 14 s (9,680 k-points, 6 steps) on 4 vCPUs (AMD EPYC).", "r²SCAN DFPT electron–phonon coupling with its ground state, Boltzmann resistivity and Eliashberg equations, stopped early after an imaginary phonon (3 atoms, 12×12×12 k-mesh, 4×4×4 q-mesh): 56 s on 16 vCPUs (AMD EPYC).", "Together these used 17 vCPU-minutes."]}}